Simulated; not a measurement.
{"formula": "W2CoPt8", "space_group": "C2/m", "property": "orbital make-up of the electronic states", "method": {"name": "r²SCAN, with Löwdin's projections of the states", "program": "our DFT code", "known_error": "In our tests on 61 crystals, our DFT code and VASP agreed within 0.05 eV on a centre and 1 point on a share nine times in ten, but another choice of orbitals often changes a share by 10 to 60% of itself, and typically moves a centre by 0.1 eV, or by 0.3 for an early metal's d and 0.7 for a metal's p."}, "notes": ["Our DFT code projects the states on free atoms' orbitals, made orthogonal by Löwdin's method, and our own script averages over energy, so counts and shares are approximate.", "A shell's centre is the mean energy of the middle 80% of its filled states, over all its element's atoms, and its marks are the means around their 10% and 90% points. Its count includes its share of the bonds, so a formally empty shell has one too.", "Energies are from the Fermi level, and states are counted down to −12 eV, or −17 for W 5d. A shell may have gaps between its marks, so its centre is a mean and needn't be a level. Weight in a distant band can pull a mark far out, and the centre too.", "Densities of states are of both spins, and are converged to about 5%, except beside narrow peaks and in dips. Those at the Fermi level are averaged over about 0.1 eV, so beside a steep edge they take in its tail.", "The rest of the states lies in shells that aren't named, such as most elements' outer s, or in no orbital, as between the atoms. Most metals' empty p shells aren't projected on, so their neighbours' counts and shares take in part of that weight.", "These states are calculated without spin–orbit coupling, which would split Pt 5d and W 5d.", "The remaining notes are on the crystal's structure and ground state.", "r²SCAN puts the magnetic metals Cr, Fe and Co too low in energy beside many of their compounds, so one that has been made can seem unstable, most of all where that element is among its competing phases.", "r²SCAN can give a metal moments that are too large, or that the real one lacks, and can choose the wrong order."], "structure": {"cell": {"a": 14.131, "b": 3.893, "c": 6.233, "beta": 105.18}, "sites": [["W", "4i", 0.2735, 0, 0.359], ["Co", "2a", 0, 0, 0], ["Pt", "4i", 0.0956, 0, 0.454], ["Pt", "4i", 0.1814, 0, 0.9163], ["Pt", "4i", 0.3602, 0, 0.8074], ["Pt", "4i", 0.4529, 0, 0.2673]], "relaxed_in": "r²SCAN", "starting_structure": "a calculated one from the Alexandria database"}, "values": {"filled_shells": {"W 5d": {"electrons_per_atom": 4.8, "centre_eV": -3.54, "lower_mark_eV": -6.7, "upper_mark_eV": -0.5}, "Co 3d": {"electrons_per_atom": 7.6, "centre_eV": -2.63, "lower_mark_eV": -4.8, "upper_mark_eV": -0.6}, "Pt 5d": {"electrons_per_atom": 8.9, "centre_eV": -3.87, "lower_mark_eV": -6.4, "upper_mark_eV": -1.2}}, "states_at_the_fermi_level_per_eV_per_atom": 0.74, "mean_states_per_eV_per_atom_in_ranges_from_the_fermi_level": {"−1.5 to 0 eV": 0.93, "−0.3 to 0 eV": 0.79, "0 to 0.3 eV": 0.71, "0 to 1.5 eV": 0.67}, "shares_at_the_fermi_level_percent": {"Pt 5d": 57, "W 5d": 25, "Co 3d": 7, "the rest": 11}, "states_at_the_fermi_level_per_eV_per_atom_of_its_element": {"W 5d": 1.02, "Co 3d": 0.58, "Pt 5d": 0.58}}, "ground_state": {"method": "r²SCAN", "program": "our DFT code", "energy_above_hull_meV_per_atom": 63, "magnetic_order": "ferromagnetic"}, "notes_on_the_results": {"notes": ["Within 1.5 eV of the Fermi level the density of states, per eV and atom and averaged over about 0.1 eV, is highest (1.06) at −0.90 eV. Within 1.5 eV of the Fermi level it is lowest (0.57) at +1.10 eV."]}, "run_times": {"this_property": ["Our DFT code, r²SCAN single point with density of states (11 atoms, 600 k-points, 3,564-point k-mesh for the density of states, spin-polarised): 5.3 min on 16 vCPUs (Intel Xeon)."]}}